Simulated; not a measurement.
{"formula": "Hf2PtAl3", "space_group": "P6_3/mmc", "property": "relaxed structure and formation energy", "method": {"name": "r²SCAN", "program": "dft", "known_error": "On alloys and other crystals with few anions or none in our tests, it missed measured formation enthalpies by 0.05 eV per atom and volumes by 1.5% on average. Its competing phases and elements may have used any of our builds. Put on one zero, their energies agreed within 0.13 meV per atom in nine of ten, but about one magnetic run in fifty ended in another state."}, "notes": ["A learned potential took the relaxation's first steps, and DFT finished it. No distortion of lower symmetry was looked for, except any that an order of spins or orbitals brings, so the crystal may be unstable against one.", "The values with spin–orbit coupling rest on a further run, with no atom moved and the spins started along c. All the others leave it out.", "The hull is built from a list of measured and predicted phases of these elements, in the same method. Most of those were relaxed by a learned potential and then loosely by DFT, which in a few left the potential's cell as it was.", "In our tests the cohesive energies of 22 transition metals missed by 0.4 eV per atom on average, and a compound carries its elements' errors in proportion.", "The states at the Fermi level are averaged over about 0.1 eV.", "The formation energy is relative to hcp Hf, fcc Pt and fcc Al."], "caution": "Some of these results are doubtful; see the notes after them.", "structure": {"cell": {"a": 5.272, "c": 8.36}, "sites": [["Hf", "4f", "1/3", "2/3", 0.0681], ["Pt", "2a", 0, 0, 0], ["Al", "6h", 0.8304, 0.6608, 0.25]], "relaxed_in": "r²SCAN", "before_relaxation": {"source": "a calculated one from the Alexandria database", "space_group": "P6_3/mmc", "cell": {"a": 5.301, "c": 8.377}, "sites": [["Hf", "4f", "1/3", "2/3", 0.0691], ["Pt", "2a", 0, 0, 0], ["Al", "6h", 0.8298, 0.6596, 0.25]]}}, "values": {"formation_energy_eV_per_atom": -0.823, "energy_above_hull_meV_per_atom": 8, "cohesive_energy_eV_per_atom": 5.69, "band_gap_eV": 0.0, "states_at_fermi_level_per_eV_per_atom": 0.56, "unenhanced_sommerfeld_coefficient_mJ_per_K2_per_mol_of_atoms": 1.32, "density_g_per_cm3": 10.45, "volume_Å3_per_atom": 16.77, "magnetic_order": "antiferromagnetic", "kind_of_order_is_decided_in_this_method": true, "net_moment_μB_per_formula_unit": 0.0, "formation_energy_with_spin_orbit_eV_per_atom": -0.824, "band_gap_with_spin_orbit_eV": 0.0, "states_at_fermi_level_with_spin_orbit_per_eV_per_atom": 0.58, "dimensions_of_bonding": 3, "is_polar": false, "nearest_neighbours_Å": {"Al–Al": 2.59, "Pt–Al": 2.6, "Hf–Hf": 3.04}, "neighbours": {"Hf": "4 Hf (1 at 3.04 and 3 at 3.25 Å), 9 Al (6 at 3.04 and 3 at 3.05 Å) and 3 Pt at 3.10 Å", "Pt": "6 Al at 2.60 Å and 6 Hf at 3.10 Å [icosahedron]", "Al": "4 Al (2 at 2.59 and 2 at 2.68 Å), 2 Pt at 2.60 Å and 6 Hf (4 at 3.04 and 2 at 3.05 Å) [icosahedron]"}, "lowest_mixture_of_other_formulas": [{"formula": "HfAl2", "space_group": "P6_3/mmc", "share_of_atoms": 0.5, "formation_energy_eV_per_atom": -0.512, "structure_is_from": "the Materials Project"}, {"formula": "HfPtAl", "space_group": "P-62c", "share_of_atoms": 0.5, "formation_energy_eV_per_atom": -1.118, "structure_is_from": "the Materials Project"}], "energy_above_that_mixture_meV_per_atom": -8}, "notes_on_the_results": {"notes": ["The crystal lies 8 meV per atom above another structure of this formula, one from our own calculations in space group Ama2. That structure has a formation energy of −0.831 eV per atom and 16.8 Å³ per atom, and is listed with 12 atoms in its primitive cell. On its own mesh of k-points, that structure's gap is zero in r²SCAN.", "The relaxed crystal is itself among the listed phases, one built by analogy with a form of Hf₂PdAl₃.", "DFT often gives a metal weak moments that the real one lacks, so this one's may not be real."]}, "run_times": {"relaxation_and_ground_state": ["The learned potential PET-MAD, first guess at the structure, which DFT may not use (12 atoms): 12 s on 4 vCPUs (AMD EPYC).", "r²SCAN single point, 5 runs (12 atoms): from 9 s (320 k-points, light settings) to 79 s (320 k-points, spin-polarised, light settings) on 4 vCPUs (AMD EPYC), summing to 3.2 min.", "r²SCAN single point, 9 runs (spin-polarised): from 13 s (12 atoms, 320 k-points, light settings) to 84 s (24 atoms, 160 k-points, light settings) on 16 vCPUs (AMD EPYC), summing to 6.8 min.", "r²SCAN relaxation, 2 runs (spin-polarised): 17 s (12 atoms, 245 k-points, 5 steps) and 1.7 min (24 atoms, 300 k-points, 4 steps) on 16 vCPUs (AMD EPYC).", "r²SCAN single point with band energies (24 atoms, 300 k-points, bands at 135 k-points, spin-polarised): 1.9 min on 16 vCPUs (AMD EPYC).", "r²SCAN single point with density of states (24 atoms, 54 k-points, 432-point k-mesh for the density of states, spin-polarised): 47 s on 16 vCPUs (AMD EPYC).", "r²SCAN+SOC single point with density of states (24 atoms, 54 k-points, 432-point k-mesh for the density of states): 2.7 min on 16 vCPUs (AMD EPYC).", "Together these used 4.0 vCPU-hours."]}}